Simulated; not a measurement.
{"material": "A free film of polar orthorhombic (Pmn2₁) HfO2 with (011) faces, 5 layers of cations thick, at its crystal's own lattice, with 1 × (HF taken up) on each face of the cell", "series": ["A free film of polar orthorhombic (Pmn2₁) HfO2 with (011) faces, 5 layers of cations thick, at its crystal's own lattice, with both faces ended alike. What changes is the ending.", "A free film of HfO2 with faces that come from the fluorite cube's {111}, 5 layers of cations thick, at its crystal's own lattice, with 1 × (HF taken up) on each face of the cell. What changes is the phase and its face."], "method": "Plane-wave PAW DFT in VASP 6.6.1, with static nuclei and a 600 eV cutoff, on a neutral periodic film of Hf20O40F2H2 with 14 Å of vacuum and a dipole correction. It was cut from the crystal's r²SCAN+rVV10 structure (indexed on a cell of 3.406, 5.131 and 3.787 Å at 90.0°, 90.0° and 90.0°), with a face of 6.811 × 7.230 Å at 61.9°. Energies are on a 1×2 k-mesh that is shifted off Γ. Levels are on a 2×2 one with Γ, which can miss a band's edge, and so are HSE06's energies, as differences from r²SCAN+rVV10's. One-shot HSE06 is HSE06's energy and levels on r²SCAN+rVV10's orbitals, without self-consistency. There is no vibrational energy, substrate or electrode. The learned potential PET-MAD, with an electrostatic term of ours, relaxed 861 arrangements of a face on 1 cut of the crystal, with the inside held, and then 86 whole films. With its steps, r²SCAN+rVV10 relaxed 6 structures, and this is the lowest. The others ended +0.01, +0.09, +2.41, +4.30 and +4.38 eV from it. No larger cell was searched, and no other phase unless the film fell into it. Every atom was free, with no symmetry. The other functionals' values are single points on that structure and on its crystal's. By our own marks, a film keeps its phase if at most a twentieth of its middle layers' bonds break, as few are new, and as vectors they lie within 0.35 Å of the crystal's on average. A bond that moves by over 1.2 Å counts as broken.", "known_errors": ["We have no measured energy for this sort of ending.", "The crystals' ionisation energies in HSE06, one-shot or self-consistent, against 9 from photoemission on oxides and GaN: 7% off on average (our mark is 10%), and 3 are too large in size; the changes between them are 71% off (mark 50%), and 24 of 27 go the right way. This missed our marks.", "A search with twice the effort, from another seed, found a lower form, by over 0.02 J/m², in 3 of 34 films with an ending or moved ions that keep their phase. The largest gain was 0.09 J/m², or 8% of their mean surface energy.", "The records give the forms so found, but a film with no such start may have missed as much.", "With hydrogen on the faces, the levels depend on which of several nearly tied arrangements is lowest. In 33 of our first 94 watered films with several forms, those within 0.1 eV of each other differed by over 0.5 eV in the vacuum's step, and by up to 1.9 eV, or 30% of an ionisation energy.", "In PBEsol, Quantum ESPRESSO's energies for each area differ from VASP's by 1.1% on average, in 82 of our bare films.", "On average over the 348 of our bare HfO2 films that had both, one-shot HSE06 differs from self-consistent HSE06 by 0.3% in the energy for each area, +0.05 eV (+0.6%) in the ionisation energy and +0.13 eV (+2.5%) in the gap.", "Another code, our DFT code, with its own PAW files, puts the polar, antipolar and tetragonal crystals' r²SCAN+rVV10 energies over the monoclinic's within 2.1 meV per cation of VASP's, and within 3.5%."], "doubts": ["Some of these results are doubtful; see the notes after them."], "thickness_at_the_crystal's_density_nm": 1.52, "r²SCAN+rVV10_phase": "Of the 50 bonds that its middle has as cut, it has broken 11, and it has made 3 new. As vectors they lie 0.92 Å from the crystal's. The coordination there is 6.6. So it has left its phase, as it was cut. Of the compound's crystals that we calculated, each turned and strained to fit, the nearest to its middle is monoclinic (P2₁/c), with the atoms a root-mean-square 0.11 Å off, and the next is non-polar orthorhombic (Pbcn), at 0.37 Å.", "energies": {"about": "The film's energy over that of its crystal and the gases, for the area of its two faces, so it's their mean. The cell takes up 2 HF, as free molecules at 0 K.", "excess_energy_J_per_m2": {"r²SCAN+rVV10": 0.362, "r²SCAN": 0.103, "PBEsol": 0.116, "LDA": 0.263, "one-shot HSE06": -0.015, "spread_as_percent_of_the_main_value": 104}, "the_compound's_usual_phase": "monoclinic (P2₁/c)", "the_film's_energy_over_that_phase's_crystal_and_the_gases_meV_per_cation": {"r²SCAN+rVV10": 208.2, "r²SCAN": 153.0, "PBEsol": 146.6, "LDA": 172.2, "one-shot HSE06": 132.1}, "its_own_crystal's_part_of_that_meV_per_cation": {"r²SCAN+rVV10": 109.9, "r²SCAN": 125.0, "PBEsol": 115.1, "LDA": 101.0, "one-shot HSE06": 136.2}, "coverage": "2.30 × (HF taken up) per nm²", "energy_of_the_change_from_the_bare_film_eV": {"for": "each (HF taken up)", "r²SCAN+rVV10": -2.304, "r²SCAN": -2.197, "PBEsol": -2.041, "LDA": -2.369, "one-shot HSE06": -2.025, "methods_agree_on_the_sign": "yes"}}, "r²SCAN+rVV10_stress": {"about": "The film's stress beyond its crystal's, as the mean of its two faces. It's positive where a face would shrink, and x is along the cell's first axis.", "excess_stress_N_per_m": {"xx": 4.35, "yy": -1.72, "xy": 1.77}}, "r²SCAN+rVV10_polarisation": {"the_crystal's_bound_charge_by_formal_charges": "1.33 e on each face of the cell (49 μC/cm²), positive on the top"}, "levels_eV": {"the_top's_vacuum_over_the_bottom's": {"r²SCAN+rVV10": -0.13, "r²SCAN": -0.13, "PBEsol": -0.09, "LDA": -0.07}, "about_the_edges": "Against the vacuum beside each face. The film's own edges are its last filled and first empty levels, wherever in the film they lie.", "the_film's_own_edges": {"r²SCAN+rVV10": {"top": {"ionisation_energy": 7.5, "electron_affinity": 2.78}, "bottom": {"ionisation_energy": 7.63, "electron_affinity": 2.91}, "gap": 4.72}, "one-shot HSE06": {"top": {"ionisation_energy": 8.27, "electron_affinity": 2.3}, "bottom": {"ionisation_energy": 8.4, "electron_affinity": 2.43}, "gap": 5.97}}}, "r²SCAN+rVV10_structure": {"about": "Coordinations are Hoppe's effective ones, with their weighted bond lengths. An anion's charge is Bader's, with its hydrogens'. A face's anions are those down to 1.2 Å under its outer layer of cations.", "space_group_within_0.05_A": "P1", "its_cut_leaves_two_like_faces": false, "the_crystal": {"coordination": 6.7, "bond_A": 2.128, "bader_charge_e": 2.66, "anions": ["4 O on 3 cations at 2.09 Å, -1.32 e", "4 O on 4 cations at 2.19 Å, -1.35 e"]}, "layers_of_cations_from_the_top": {"coordination": [6.2, 6.7, 6.6, 6.6, 6.2], "bond_A": [2.112, 2.12, 2.119, 2.116, 2.109], "bader_charge_e": [2.66, 2.66, 2.66, 2.66, 2.66]}, "spacings_between_them_A": [3.144, 3.155, 3.16, 3.153], "their_changes_from_the_crystal's_percent": [3.2, 3.5, 3.7, 3.5], "each_face's_anions_and_any_foreign_ones_inside": {"top": ["1 F on 1 cation at 1.97 Å, -0.74 e", "4 O on 3 cations at 2.12 Å, -1.32 e", "2 O on 4 cations at 2.18 Å, -1.35 e", "1 OH on 2 cations at 2.16 Å, -0.66 e"], "bottom": ["1 F on 1 cation at 1.93 Å, -0.71 e", "5 O on 3 cations at 2.12 Å, -1.32 e", "2 O on 4 cations at 2.18 Å, -1.35 e", "1 OH on 2 cations at 2.14 Å, -0.66 e"]}, "cell_A": [[6.811, 0.0, 0.0], [3.406, 6.378, 0.0], [0.0, 0.0, 30.9]], "fractional_positions": {"F": "0.4086 0.2584 0.7737; 0.0881 0.3242 0.2263", "H": "0.5839 0.9704 0.7697; 0.7598 0.2714 0.2332", "O": "0.6446 0.8370 0.7543; 0.0372 0.9432 0.7378; 0.5886 0.4675 0.7322; 0.0063 0.4870 0.7198; 0.2701 0.1036 0.7096; 0.6773 0.1275 0.6898; 0.2342 0.6478 0.6843; 0.6172 0.7504 0.6732; 0.9438 0.2246 0.6498; 0.3266 0.3126 0.6381; 0.8895 0.8309 0.6338; 0.5638 0.4790 0.6116; 0.2937 0.8622 0.6103; 0.9714 0.5083 0.5877; 0.5341 0.0250 0.5829; 0.9053 0.1277 0.5716; 0.2507 0.5838 0.5476; 0.6217 0.6863 0.5361; 0.1847 0.2044 0.5316; 0.8606 0.8519 0.5097; 0.5903 0.2333 0.5068; 0.2662 0.8813 0.4862; 0.8309 0.3983 0.4809; 0.2021 0.5014 0.4690; 0.5411 0.9607 0.4459; 0.9208 0.0582 0.4335; 0.4816 0.5794 0.4291; 0.1569 0.2240 0.4073; 0.8872 0.6087 0.4048; 0.5635 0.2571 0.3846; 0.1296 0.7699 0.3781; 0.4986 0.8668 0.3671; 0.8361 0.3395 0.3414; 0.2208 0.4321 0.3327; 0.7768 0.9621 0.3306; 0.1782 0.9763 0.2991; 0.4397 0.6009 0.2966; 0.8733 0.6429 0.2842; 0.4305 0.1315 0.2814; 0.7916 0.2450 0.2636", "Hf": "0.3967 0.7900 0.7201; 0.9151 0.2478 0.7134; 0.3597 0.3405 0.7124; 0.8818 0.7961 0.7035; 0.6869 0.1675 0.6215; 0.2133 0.6195 0.6127; 0.6468 0.7176 0.6081; 0.1695 0.1719 0.6002; 0.9868 0.5406 0.5190; 0.5094 0.9934 0.5110; 0.9407 0.0935 0.5066; 0.4672 0.5439 0.4975; 0.2817 0.9137 0.4178; 0.8067 0.3678 0.4062; 0.2395 0.4617 0.4043; 0.7597 0.9211 0.3968; 0.5725 0.2899 0.3144; 0.0935 0.7442 0.3110; 0.5406 0.8355 0.3036; 0.0666 0.2934 0.2879"}}, "notes_on_the_results": {"doubts": ["This film has left the phase that it was cut from, so its values are those of what it became, and its energy for each area isn't that phase's surface energy. ", "The bare film leaves this phase, so the energy of the change from it includes that, and is only rough. "]}, "run_times": ["a crystal's r²SCAN+rVV10 relaxation in VASP, with steps from PET-MAD, 6 runs (12 atoms): 264 to 519 s each on 8 vCPUs (AMD EPYC).", "a search of the faces with the learned potential PET-MAD, 5 runs (60 to 64 atoms): 434 to 1,068 s each on 16 vCPUs (AMD EPYC, Intel Xeon).", "a film's r²SCAN+rVV10 relaxation in VASP, with steps from PET-MAD, 15 runs (60 to 64 atoms): 492 to 5,672 s each on 16 vCPUs (AMD EPYC, Intel Xeon).", "relaxations with the learned potential PET-MAD, 2 runs (60 to 64 atoms): 48 to 72 s each on 8 vCPUs (AMD EPYC, Intel Xeon).", "a film's single points in VASP, in r²SCAN+rVV10, r²SCAN, PBEsol and the LDA, with Bader's charges by critic2, 2 runs (60 to 64 atoms): 950 to 1,109 s each on 16 vCPUs (AMD EPYC, Intel Xeon).", "a film's one-shot HSE06 single point in VASP, after one in r²SCAN+rVV10, 2 runs (60 to 64 atoms): 1,177 to 1,232 s each on 16 vCPUs (Intel Xeon).", "a crystal's single points in VASP, in r²SCAN+rVV10, r²SCAN, PBEsol and the LDA, with Bader's charges by critic2, 2 runs (12 atoms): 158 to 302 s each on 8 vCPUs (AMD EPYC, Intel Xeon).", "a crystal's one-shot HSE06 single point in VASP, after one in r²SCAN+rVV10, 3 runs (12 atoms): 135 to 183 s each on 8 vCPUs (AMD EPYC).", "a crystal's r²SCAN+rVV10 relaxation in VASP, with steps from PET-MAD, 3 runs (12 to 24 atoms): 415 to 482 s each on 16 vCPUs (AMD EPYC).", "a crystal's single points in VASP, in r²SCAN+rVV10, r²SCAN, PBEsol and the LDA, with Bader's charges by critic2 (12 atoms): 176 s on 16 vCPUs (AMD EPYC).", "a molecule's r²SCAN+rVV10 relaxation in VASP, and its single points in the other functionals (2 atoms): 496 s on 16 vCPUs (AMD EPYC)."]}